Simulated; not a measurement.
{"formula": "MnIn2SeS3", "space_group": "P1", "property": "effective masses", "method": {"name": "r²SCAN+rVV10 without spin–orbit coupling or phonons, as the bare bands' conductivity masses, averaged over each edge's carriers at 300 K", "program": "The DFT code and BoltzTraP2 26.3.1", "known_error": "We have no test on magnets, whose masses depend strongly on the functional."}, "notes": ["A carrier's mass is the harmonic mean over directions.", "The distance to the next band is the least at one k-point, among the states within 0.1 eV of the edge.", "Spin–orbit coupling on its heavy atoms can change the masses markedly.", "The moments are held in their order, which a real crystal may have lost at 300 K. Another order, even of nearly the same energy, can halve or double a heavy mass.", "The remaining notes are on the crystal's structure and ground state.", "Without a U, the gap in r²SCAN+rVV10 of a compound with moments on an open d shell can be several times too narrow.", "r²SCAN+rVV10 can choose the wrong magnetic order, or give one to a crystal that really has none."], "structure": {"cell": {"a": 5.595, "b": 5.634, "c": 6.836, "alpha": 113.71, "beta": 113.7, "gamma": 90.39}, "sites": [["Mn", "1a", 0, 0, 0], ["In", "1a", 0.2358, 0.7473, 0.4897], ["In", "1a", 0.4888, 0.5038, 0.9924], ["Se", "1a", 0.6385, 0.1366, 0.7183], ["S", "1a", 0.0934, 0.6168, 0.7373], ["S", "1a", 0.3769, 0.3648, 0.2511], ["S", "1a", 0.8595, 0.8963, 0.2511]], "relaxed_in": "r²SCAN+rVV10", "starting_structure": "a calculated one from the Open Quantum Materials Database"}, "values": {"electron_mass_mₑ": 0.29, "electron_masses_by_direction_mₑ": {"at 11° from [01−1]": 0.26, "at 17° from a": 0.29, "at 22° from the normal to the ab plane": 0.32}, "electron_density_of_states_mass_mₑ": 0.28, "effective_density_of_conduction_states_at_300_K_per_cm3": 3.7e+18, "distance_to_the_next_conduction_band_of_its_spin_eV": 0.78, "hole_mass_mₑ": 1.6, "hole_masses_by_direction_mₑ": {"at 5° from c": 0.75, "at 13° from the normal to the bc plane": 1.8, "normal to the ac plane": 44}, "hole_density_of_states_mass_mₑ": 2.5, "effective_density_of_valence_states_at_300_K_per_cm3": 9.9e+19, "distance_to_the_next_valence_band_of_its_spin_eV": 0.1}, "ground_state": {"method": "r²SCAN+rVV10", "program": "dft", "energy_above_hull_meV_per_atom": 48, "magnetic_order": "antiferromagnetic"}, "notes_on_the_results": {"notes": ["The magnetic cell is twice as large as the crystal's primitive cell. That folds the bands, so the next band can be the same one, brought from another wavevector."]}, "run_times": {"this_property": ["r²SCAN+rVV10 single point with band energies, 5 runs (14 atoms, 144 k-points, spin-polarised): from 45 s (bands at 82 k-points) to 84 s (bands at 320 k-points) on 16 vCPUs (AMD EPYC), summing to 5.9 min.", "BoltzTraP2, band interpolation and Boltzmann transport (14 atoms, 8 bands, 610 irreducible k-points): 10 s on 4 vCPUs (AMD EPYC).", "Together these used 95 vCPU-minutes."]}}